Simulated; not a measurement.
{"formula": "Hf4Ni2AsP", "space_group": "Pm", "property": "plasma frequency and Fermi velocity", "method": {"name": "r²SCAN", "program": "The DFT code and BoltzTraP2 26.3.1", "known_error": "In our tests on 28 metals, its plasma frequencies missed the measured ones by 13% in the median and were mostly too high, most of all in the magnets Fe and FeSn, at 1.7 and 2.6 times the measured."}, "notes": ["BoltzTraP2 interpolated the bands from 429 irreducible k-points. The sums over the Fermi surface are at 300 K, without spin–orbit coupling. The plasma frequency is Drude's, unscreened. All electrons are taken to have one mean free path λ, which isn't calculated. Correlations that make electrons heavier are left out."], "values": {"plasma_frequency_eV": 2.99, "rms_fermi_velocity_1e5_m_per_s": 3.3, "resistivity_times_mean_free_path_1e-16_ohm_m2": 20.4, "lowest_plasma_frequency_eV": 1.79, "highest_plasma_frequency_eV": 4.3, "resistivity_times_mean_free_path_along_best_axis_1e-16_ohm_m2": 11.1, "resistivity_times_mean_free_path_along_worst_axis_1e-16_ohm_m2": 48.7}, "structure": {"cell": {"a": 5.204, "b": 3.611, "c": 7.476, "beta": 109.44}, "sites": [["Hf", "1a", 0, 0, 0], ["Hf", "1a", 0.4937, 0, 0.503], ["Hf", "1b", 0.0727, 0.5, 0.6577], ["Hf", "1b", 0.5492, 0.5, 0.1369], ["Ni", "1a", 0.4291, 0, 0.8655], ["Ni", "1b", 0.1486, 0.5, 0.2781], ["As", "1a", 0.9171, 0, 0.365], ["P", "1b", 0.6411, 0.5, 0.7836]], "relaxed_in": "r²SCAN", "starting_structure": "a calculated one from the Open Quantum Materials Database"}, "ground_state": {"method": "r²SCAN", "program": "dft", "energy_above_hull_meV_per_atom": 3, "magnetic_order": "none"}, "notes_on_the_results": {"notes": ["The plasma frequency is 4.30 eV along b, 2.26 at 3° from the normal to the bc plane and 1.79 at 3° from c, with a root mean square of 2.99. On their own k-mesh, these sums have 0.52 states per eV and atom at the Fermi level.", "The resistivity times λ is 11.1 × 10⁻¹⁶ Ω m² along b, 27.3 at 9° from a and 48.7 at 9° from the normal to the ab plane, with a harmonic mean of 20.4."]}, "run_times": {"this_property": ["r²SCAN single point with band energies, 3 runs (8 atoms, 324 k-points): from 23 s (bands at 162 k-points) to 27 s (bands at 320 k-points) on 16 vCPUs (AMD EPYC), summing to 76 s.", "BoltzTraP2, band interpolation and Boltzmann transport, 2 runs (8 atoms, 6 bands): 3 s (429 irreducible k-points) and 4 s (162 irreducible k-points) on 4 vCPUs (AMD EPYC).", "Together these used 21 vCPU-minutes."]}}